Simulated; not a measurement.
{"material": "amorphous SiO₂/largely crystalline HfO₂ with an oxide layer of 75% Nb and 25% Ac", "family": "dipole layers between amorphous silica and largely crystalline hafnia", "design": {"dopant": "Ac", "codopant": "Nb", "share": 75}, "added_cations_1e14_per_cm2": {"Ac": 1.81, "Nb": 5.44}, "method": "Learned potentials made this structure. NEP89 quenched the two films, and PET-MAD relaxed them, and then, with every mass set to 25 u, melted the middle of the stack at 5000 K, held it at 3200 K for 4.5 ps, cooled it to 1400 K in 9 ps and then to 100 K, and relaxed it. r²SCAN at 500 eV (PAW, Γ point, dipole correction) then relaxed it for up to 12 steps, towards 0.12 eV/Å. Atoms tagged 0 stayed where the potentials put them, and those tagged 2 moved as one body. The undoped stacks' and crystalline oxides' values were calculated beforehand in the DFT code, with the same PAW files. A threshold shift is the vacuum step of a blank, which is the same stack with a layer of HfO₂, less this stack's.", "check_against_measurements": "This method missed its check: for six elements, differences between mean shifts were 0.32 V off, where 0.25 was allowed and predicting no change gives 0.44. That supports a large change's direction, and not its size. The other quantities are unchecked. No measured shift was compared for Ac. No measured shift was compared for Nb.", "limits": "There is no silicon channel, gate metal or fixed charge, and the layer was put at the interface by hand. The potentials have no explicit long-range electrostatics. PET-MAD's energies favour large dipoles more than r²SCAN's do, so it probably exaggerates differences between layers. The slab's free faces can set its gap. The melt's height is fixed by an assumed volume for each oxide, which the added thickness mostly repeats.", "note": "This is one small glass. Its step scatters from glass to glass by 0.6 to 1.2 V, depending on the layer, so only the mean of many is a prediction. A state's shares are as the DFT code divides it among the atoms, and another division would give other shares.", "zero_of_the_shifts": "The blank only adds HfO₂ to HfO₂, which should shift nothing, yet its vacuum step lies 0.26 ± 0.05 V from that of the stack with no layer, for an unknown cause. So the zero of these shifts is unsure by about that much, and those from the blank were mostly more negative than the measured ones. This layer's mean shift is negative from the blank and positive from the stack with no layer, so the calculation doesn't show which way it moves a threshold.", "threshold_shift_of_all_cells_V": {"mean": -0.181, "standard_error": 0.074, "cells": 128, "mean_from_the_stack_with_no_layer": 0.084}, "r2SCAN": {"vacuum_step_hafnia_less_silica_eV": -1.504, "slab_gap_eV": 3.644, "highest_filled_state_shares": {"O": 0.96, "Si": 0.0, "Hf": 0.04, "Nb": 0.0, "Ac": 0.0}, "lowest_empty_state_shares": {"O": 0.33, "Si": 0.01, "Hf": 0.09, "Nb": 0.57, "Ac": 0.0}, "threshold_shift_V": 0.529, "largest_force_left_eV_per_angstrom": 0.066, "dopants": {"Ac": {"effective_coordination_number": 5.88, "oxygen_bond_angstrom": 2.576, "share_of_its_oxygens_on_Si": 0.29, "share_of_its_oxygens_on_Hf": 0.79}, "Nb": {"effective_coordination_number": 4.7, "oxygen_bond_angstrom": 1.926, "share_of_its_oxygens_on_Si": 0.25, "share_of_its_oxygens_on_Hf": 0.68}}, "Si_O_Si_bridges": 43, "oxygens_on_one_Si": 10, "O_O_bonds": 0}, "structure_from_the_learned_potentials": {"cell_angstrom": [10.5, 10.5, 30.0], "elements": "O O O O O O Si O Si Si Si O O O O O Si Si Si O O O O O O Si Si Si O O O Si O O O O Si O O O O Si O O O O Si Si O O Si Si O O Si O O O O O Si Si Si Si O O O Si O O O Si O O Hf O O Hf O Hf O O O Hf O Hf O O O O Hf O Hf Hf Hf Hf O O O O O O Hf O O O Hf O Hf O O O O Hf O O Hf Hf O O O Hf O O Hf O Hf O O O Hf Hf O O O Hf Hf O O O O Hf O O Nb O O Nb O Nb O Ac O Nb O O O O O Nb O O Nb O O O O O O Ac", "tags": "10111001101101000101001001100010000101111001000010001111001111100101010121112212222122111221211121121122211112112222121221122112211122122111222111111111111111111111111111", "positions_angstrom": [[7.915, 2.561, 10.187], [5.072, 6.774, 6.721], [5.188, 6.405, 10.338], [6.631, 2.779, 12.398], [9.42, 8.33, 10.428], [7.881, 7.636, 6.384], [1.552, 8.604, 6.726], [4.834, 8.926, 10.255], [4.502, 5.032, 9.855], [4.148, 9.952, 6.559], [8.214, 9.256, 11.016], [9.817, 4.783, 16.187], [2.979, 3.093, 6.628], [8.201, 10.344, 19.122], [3.766, 5.393, 8.451], [9.77, 1.144, 8.816], [4.413, 2.364, 6.86], [5.582, 10.243, 14.116], [8.202, 1.289, 9.22], [1.008, 4.099, 11.98], [1.189, 4.68, 8.21], [5.832, 3.13, 6.552], [5.326, 4.777, 14.015], [2.469, 7.542, 7.591], [9.342, 5.638, 5.663], [0.017, 7.485, 11.259], [4.354, 9.971, 11.371], [9.357, 4.074, 6.11], [6.7, 7.83, 8.576], [0.802, 9.751, 7.59], [0.97, 6.739, 10.133], [0.252, 5.694, 9.071], [4.373, 0.968, 6.012], [9.897, 6.681, 8.071], [2.63, 5.498, 6.128], [7.045, 8.138, 11.176], [3.447, 0.871, 9.013], [7.753, 10.395, 9.909], [0.898, 10.145, 10.354], [5.667, 3.892, 9.879], [9.115, 3.901, 12.753], [7.42, 2.819, 6.832], [1.883, 1.278, 8.83], [5.384, 6.549, 16.498], [0.444, 3.66, 6.022], [4.423, 2.023, 8.448], [1.805, 4.212, 6.753], [0.62, 0.262, 8.829], [8.608, 10.016, 12.351], [3.784, 10.035, 8.152], [9.432, 7.019, 6.531], [6.34, 7.835, 6.998], [5.486, 10.245, 12.491], [9.848, 4.764, 10.098], [5.955, 7.788, 10.05], [0.728, 8.478, 12.306], [8.34, 2.939, 5.424], [7.462, 1.465, 7.765], [3.068, 3.366, 13.483], [3.891, 0.795, 10.563], [3.74, 4.749, 14.223], [10.03, 4.754, 11.732], [2.543, 4.404, 12.222], [3.541, 6.37, 7.176], [8.438, 3.956, 7.508], [8.739, 1.201, 16.444], [2.795, 9.296, 5.854], [6.822, 3.524, 10.97], [5.598, 9.187, 6.434], [1.153, 0.574, 12.958], [0.24, 7.899, 5.987], [1.431, 9.859, 11.873], [7.699, 2.959, 22.558], [5.794, 6.789, 19.391], [6.247, 5.136, 17.981], [5.486, 0.67, 17.075], [7.698, 9.96, 22.559], [3.86, 1.206, 23.055], [1.14, 8.721, 20.564], [1.195, 6.455, 24.151], [7.742, 1.208, 24.516], [10.227, 6.457, 22.757], [10.226, 2.956, 22.759], [8.071, 2.841, 19.918], [2.489, 4.705, 24.527], [1.195, 2.955, 24.151], [3.944, 2.642, 18.95], [4.003, 8.36, 20.878], [1.182, 0.977, 20.485], [7.742, 4.707, 24.514], [6.449, 2.954, 24.145], [3.934, 1.134, 21.012], [9.112, 4.706, 23.043], [0.509, 3.047, 20.694], [3.1, 6.769, 17.064], [6.763, 2.164, 16.33], [0.049, 1.205, 24.571], [7.027, 8.782, 17.389], [7.195, 5.015, 11.616], [5.302, 1.204, 24.576], [7.538, 6.272, 14.446], [6.362, 4.072, 19.764], [1.195, 9.954, 24.151], [0.048, 4.706, 24.573], [2.448, 6.458, 22.569], [4.094, 4.567, 20.988], [3.301, 3.526, 17.28], [9.223, 4.225, 20.877], [10.021, 10.091, 20.185], [10.225, 9.955, 22.76], [1.264, 4.865, 20.534], [5.448, 3.619, 16.803], [4.973, 9.955, 22.764], [6.449, 6.454, 24.144], [2.49, 1.208, 24.528], [5.302, 8.204, 24.576], [4.019, 6.389, 20.139], [9.112, 1.206, 23.043], [6.426, 1.615, 20.303], [2.447, 2.96, 22.568], [7.7, 6.459, 22.558], [0.605, 6.754, 20.321], [7.625, 3.342, 14.886], [2.49, 8.207, 24.525], [3.861, 8.205, 23.054], [9.117, 8.316, 20.862], [10.024, 2.979, 16.973], [5.302, 4.705, 24.576], [7.741, 8.206, 24.513], [7.79, 6.149, 17.226], [2.652, 10.083, 20.423], [8.824, 9.859, 17.275], [0.048, 8.204, 24.573], [4.973, 2.955, 22.764], [10.054, 6.546, 18.696], [6.449, 9.954, 24.145], [9.113, 8.205, 23.043], [3.173, 10.419, 18.527], [2.376, 6.972, 19.046], [3.228, 5.029, 15.736], [4.974, 6.454, 22.762], [3.86, 4.705, 23.055], [2.447, 9.961, 22.569], [9.991, 2.632, 18.979], [4.944, 2.767, 20.451], [6.64, 0.872, 14.634], [1.206, 6.878, 16.482], [7.191, 4.684, 13.532], [2.967, 5.713, 13.136], [6.865, 7.529, 15.945], [9.198, 1.375, 20.993], [8.715, 1.552, 13.375], [3.19, 1.914, 16.081], [3.794, 10.445, 16.77], [3.359, 4.438, 10.85], [3.788, 8.575, 16.71], [1.38, 3.526, 17.506], [10.481, 9.744, 18.266], [7.85, 3.261, 17.808], [1.938, 1.184, 14.694], [0.443, 2.154, 15.187], [4.023, 5.293, 18.273], [9.89, 6.513, 16.838], [1.77, 10.307, 15.791], [9.937, 6.301, 12.209], [6.145, 8.808, 14.703], [4.083, 0.035, 14.666], [2.99, 9.475, 12.058], [9.075, 8.106, 16.077], [6.636, 9.022, 20.205]]}, "structure_after_r2SCAN": {"cell_angstrom": [10.5, 10.5, 30.0], "elements": "O O O O O O Si O Si Si Si O O O O O Si Si Si O O O O O O Si Si Si O O O Si O O O O Si O O O O Si O O O O Si Si O O Si Si O O Si O O O O O Si Si Si Si O O O Si O O O Si O O Hf O O Hf O Hf O O O Hf O Hf O O O O Hf O Hf Hf Hf Hf O O O O O O Hf O O O Hf O Hf O O O O Hf O O Hf Hf O O O Hf O O Hf O Hf O O O Hf Hf O O O Hf Hf O O O O Hf O O Nb O O Nb O Nb O Ac O Nb O O O O O Nb O O Nb O O O O O O Ac", "tags": "10111001101101000101001001100010000101111001000010001111001111100101010121112212222122111221211121121122211112112222121221122112211122122111222111111111111111111111111111", "positions_angstrom": [[7.946, 2.554, 10.189], [5.072, 6.774, 6.721], [5.175, 6.384, 10.349], [6.57, 2.828, 12.325], [9.413, 8.281, 10.413], [7.881, 7.636, 6.384], [1.552, 8.604, 6.726], [4.843, 8.903, 10.174], [4.521, 5.011, 9.826], [4.148, 9.952, 6.559], [8.214, 9.218, 11.004], [9.767, 4.763, 16.006], [2.979, 3.093, 6.628], [8.166, 10.368, 18.941], [3.766, 5.393, 8.451], [9.77, 1.144, 8.816], [4.413, 2.364, 6.86], [5.555, 10.22, 14.005], [8.202, 1.289, 9.22], [0.989, 4.04, 11.855], [1.189, 4.68, 8.21], [5.832, 3.13, 6.552], [5.29, 4.804, 13.886], [2.469, 7.542, 7.591], [9.342, 5.638, 5.663], [0.021, 7.46, 11.251], [4.353, 9.919, 11.302], [9.357, 4.074, 6.11], [6.7, 7.83, 8.576], [0.802, 9.751, 7.59], [0.987, 6.72, 10.129], [0.252, 5.694, 9.071], [4.373, 0.968, 6.012], [9.897, 6.681, 8.071], [2.63, 5.498, 6.128], [7.038, 8.109, 11.166], [3.447, 0.871, 9.013], [7.772, 10.385, 9.91], [0.894, 10.09, 10.313], [5.714, 3.902, 9.778], [9.1, 3.894, 12.71], [7.42, 2.819, 6.832], [1.883, 1.278, 8.83], [5.333, 6.506, 16.354], [0.444, 3.66, 6.022], [4.423, 2.023, 8.448], [1.805, 4.212, 6.753], [0.62, 0.262, 8.829], [8.626, 9.937, 12.35], [3.784, 10.035, 8.152], [9.432, 7.019, 6.531], [6.34, 7.835, 6.998], [5.504, 10.208, 12.385], [9.808, 4.78, 10.061], [5.957, 7.754, 10.04], [0.728, 8.453, 12.296], [8.34, 2.939, 5.424], [7.462, 1.465, 7.765], [3.048, 3.34, 13.383], [3.871, 0.772, 10.558], [3.712, 4.75, 14.094], [10.015, 4.734, 11.689], [2.517, 4.349, 12.115], [3.541, 6.37, 7.176], [8.438, 3.956, 7.508], [8.701, 1.167, 16.253], [2.795, 9.296, 5.854], [6.835, 3.545, 10.901], [5.598, 9.187, 6.434], [1.215, 0.576, 12.822], [0.24, 7.899, 5.987], [1.457, 9.802, 11.815], [7.628, 2.892, 22.357], [5.721, 6.696, 19.24], [6.2, 5.105, 17.826], [5.422, 0.644, 16.929], [7.627, 9.893, 22.358], [3.789, 1.139, 22.854], [1.077, 8.668, 20.373], [1.123, 6.388, 23.949], [7.671, 1.141, 24.314], [10.155, 6.39, 22.555], [10.154, 2.889, 22.557], [8.011, 2.755, 19.723], [2.418, 4.638, 24.325], [1.124, 2.888, 23.95], [3.883, 2.587, 18.771], [3.935, 8.303, 20.676], [1.118, 0.907, 20.296], [7.671, 4.64, 24.312], [6.378, 2.887, 23.944], [3.873, 1.062, 20.815], [9.041, 4.639, 22.842], [0.441, 2.98, 20.493], [3.036, 6.76, 16.908], [6.698, 2.145, 16.188], [-0.023, 1.138, 24.37], [6.989, 8.726, 17.271], [7.236, 5.031, 11.518], [5.231, 1.137, 24.375], [7.529, 6.258, 14.343], [6.304, 3.992, 19.594], [1.124, 9.887, 23.95], [-0.023, 4.639, 24.371], [2.377, 6.392, 22.368], [4.032, 4.494, 20.794], [3.242, 3.509, 17.131], [9.143, 4.15, 20.685], [9.967, 10.04, 19.99], [10.154, 9.888, 22.559], [1.174, 4.815, 20.341], [5.389, 3.592, 16.65], [4.902, 9.888, 22.562], [6.378, 6.387, 23.943], [2.418, 1.141, 24.326], [5.23, 8.137, 24.375], [3.937, 6.318, 19.962], [9.041, 1.138, 22.842], [6.367, 1.544, 20.132], [2.376, 2.893, 22.367], [7.628, 6.392, 22.357], [0.521, 6.713, 20.128], [7.574, 3.339, 14.78], [2.419, 8.14, 24.324], [3.79, 8.138, 22.852], [9.061, 8.252, 20.662], [9.957, 2.96, 16.794], [5.231, 4.638, 24.375], [7.67, 8.14, 24.312], [7.742, 6.103, 17.081], [2.59, 10.021, 20.221], [8.763, 9.834, 17.105], [-0.024, 8.137, 24.372], [4.902, 2.888, 22.562], [10.005, 6.511, 18.49], [6.378, 9.887, 23.944], [9.042, 8.138, 22.842], [3.042, 10.417, 18.326], [2.296, 6.932, 18.868], [3.17, 5.022, 15.592], [4.902, 6.387, 22.56], [3.789, 4.638, 22.854], [2.376, 9.894, 22.368], [9.933, 2.563, 18.786], [4.889, 2.703, 20.271], [6.591, 0.862, 14.508], [1.156, 6.859, 16.284], [7.171, 4.669, 13.434], [2.918, 5.683, 12.995], [6.815, 7.49, 15.806], [9.16, 1.332, 20.808], [8.721, 1.521, 13.315], [3.188, 1.922, 15.896], [3.733, 10.423, 16.603], [3.389, 4.343, 10.779], [3.764, 8.551, 16.577], [1.32, 3.466, 17.338], [10.42, 9.655, 18.076], [7.802, 3.216, 17.636], [1.91, 1.226, 14.554], [0.381, 2.172, 14.998], [3.94, 5.255, 18.116], [9.85, 6.499, 16.637], [1.728, 10.341, 15.643], [9.968, 6.268, 12.199], [6.102, 8.786, 14.592], [4.046, -0.006, 14.525], [3.003, 9.37, 11.97], [9.009, 8.081, 15.899], [6.581, 8.956, 20.015]]}, "run_times": ["melt and quench of 2 cells with the learned potential PET-MAD, 64 runs (170 atoms): 3,037 to 6,193 s each on 4 vCPUs (AMD EPYC, Intel Xeon).", "r²SCAN relaxation, 128 runs (170 atoms): 350 to 2,711 s each on 16 vCPUs (AMD EPYC, Intel Xeon).", "HSE06 single point, 4 runs (170 atoms): 1,071 to 3,193 s each on 16 vCPUs (AMD EPYC, Intel Xeon)."]}